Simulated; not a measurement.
{"formula": "NbW4", "space_group": "C2/m", "property": "relaxed structure and formation energy", "method": {"name": "r²SCAN", "program": "dft", "known_error": "On alloys and other crystals with few anions or none in our tests, it missed measured formation enthalpies by 0.05 eV per atom and volumes by 1.5% on average. Its competing phases and elements may have used one too. Put on one zero, their energies agreed within 0.13 meV per atom in nine of ten, but about one magnetic run in fifty ended in another state."}, "notes": ["A learned potential took the relaxation's first steps, and DFT finished it. No distortion of lower symmetry was looked for, except any that an order of spins or orbitals brings, so the crystal may be unstable against one.", "The values with spin–orbit coupling rest on a further run, with no atom moved. All the others leave it out.", "The hull is built from a list of measured and predicted phases of these elements, in the same method. Most of those were relaxed by a learned potential and then loosely by DFT, which in a few left the potential's cell as it was.", "In our tests the cohesive energies of 22 transition metals missed by 0.4 eV per atom on average, and a compound carries its elements' errors in proportion.", "The states at the Fermi level are averaged over about 0.1 eV.", "A label such as W1 counts that element's sites, in the structure's order.", "The formation energy is relative to bcc Nb and bcc W.", "Our list of phases has no other structure of this formula, so none was compared."], "values": {"formation_energy_eV_per_atom": -0.046, "energy_above_hull_meV_per_atom": 9, "cohesive_energy_eV_per_atom": 7.71, "band_gap_eV": 0.0, "states_at_fermi_level_per_eV_per_atom": 0.37, "unenhanced_sommerfeld_coefficient_mJ_per_K2_per_mol_of_atoms": 0.86, "density_g_per_cm3": 16.94, "volume_Å3_per_atom": 16.24, "magnetic_order": "none", "formation_energy_with_spin_orbit_eV_per_atom": -0.039, "band_gap_with_spin_orbit_eV": 0.0, "states_at_fermi_level_with_spin_orbit_per_eV_per_atom": 0.35, "dimensions_of_bonding": 3, "is_polar": false, "nearest_neighbours_Å": {"W–W": 2.73, "Nb–Nb": 2.76}, "neighbours": {"Nb": "2 Nb at 2.76 Å and 12 W (4 at 2.77, 2 at 2.78 and 6 at 3.20 Å)", "W1": "12 W (7 at 2.73 to 2.76 and 5 at 3.17 to 3.19 Å) and 2 Nb at 2.78 and 3.20 Å", "W2": "10 W (6 at 2.73 to 2.81 and 4 at 3.17 to 3.23 Å) and 4 Nb (2 at 2.77 and 2 at 3.20 Å)"}, "lowest_mixture_of_other_formulas": [{"formula": "NbW5", "space_group": "Cmmm", "share_of_atoms": 0.6, "formation_energy_eV_per_atom": -0.05, "structure_is_from": "Alexandria"}, {"formula": "NbW3", "space_group": "Fm-3m", "share_of_atoms": 0.4, "formation_energy_eV_per_atom": -0.062, "structure_is_by_analogy": true}], "energy_above_that_mixture_meV_per_atom": 9}, "structure": {"cell": {"a": 13.163, "b": 4.513, "c": 2.76, "beta": 98}, "sites": [["Nb", "2a", 0, 0, 0], ["W", "4i", 0.2009, 0, 0.7974], ["W", "4i", 0.3983, 0, 0.5987]], "relaxed_in": "r²SCAN", "before_relaxation": {"source": "a calculated one from the Alexandria database", "space_group": "C2/m", "cell": {"a": 13.223, "b": 4.534, "c": 2.774, "beta": 98.12}, "sites": [["Nb", "2a", 0, 0, 0], ["W", "4i", 0.201, 0, 0.7973], ["W", "4i", 0.3984, 0, 0.5988]]}}, "notes_on_the_results": {"notes": ["The relaxed crystal is itself among the listed phases, one from Alexandria.", "No lower state came from starting with parallel spins."]}, "run_times": {"relaxation_and_ground_state": ["The learned potential PET-MAD, first guess at the structure, which DFT may not use (5 atoms): 11 s on 4 vCPUs (Intel Xeon).", "r²SCAN single point, 5 runs (5 atoms): from 6 s (120 k-points, spin-polarised) to 17 s (405 k-points, light settings) on 4 vCPUs, summing to 55 s.", "r²SCAN relaxation, 2 runs (5 atoms): 15 s (480 k-points, 6 steps) and 25 s (1,080 k-points, 5 steps) on 4 vCPUs (Intel Xeon 6975P-C).", "r²SCAN single point with band energies (5 atoms, 594 k-points, bands at 690 k-points): 15 s on 4 vCPUs (AMD EPYC 9R45).", "r²SCAN single point with density of states (5 atoms, 256 k-points, 2,048-point k-mesh for the density of states): 15 s on 4 vCPUs (Intel Xeon 6975P-C).", "r²SCAN+SOC single point with density of states (5 atoms, 256 k-points, 2,048-point k-mesh for the density of states): 44 s on 4 vCPUs (AMD EPYC 9R45).", "Together these used 12 vCPU-minutes."]}}